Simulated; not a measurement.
{"material": "amorphous Al₅₃B₂₉Si₁₈ oxide", "family": "silicate glasses and oxynitrides", "design": {"base": "Al", "second": "Si", "second_percent": 18, "third": "B", "third_percent": 29, "fourth": null, "fourth_percent": 0, "nitrogen": 0}, "nominal_atomic_percent": {"Al": 20.46, "B": 11.2, "O": 61.39, "Si": 6.95}, "method": "One cell of this glass, which learned potentials quenched from the melt and DFT then relaxed. One cell's values scatter about the glass's. Springs kept the hot anions from pairing. So fast a quench leaves more disorder than a real glass has, and the composition may really crystallise or unmix. VASP then calculated the cells in r²SCAN+rVV10 at one k-point, without spin. A cell counts as relaxed if no force is over 0.15 eV/Å. A learned potential proposes how the ions follow a strain or a field, and directions in which it slides are pinned. That can leave one cell's modulus a fifth too high. The moduli are Voigt's averages, an upper bound. Neighbours are counted within 1.32 times the cation's usual distance to its three nearest anions, and their means are over the cations. The mean bond length averages each kind of bond's median. The formation energy is from the elements' crystals and molecules, whose runs had their own cutoff and k-meshes, with no correction. The electrons' responses are plain r²SCAN's. The spectrum is of independent electrons on a finer mesh, with the empty bands raised by HSE06's shift. Tauc's line is fitted where α is 30,000 to 200,000 per cm, and no gap is given where it ends well below the cells' lowest transitions. The index is at 633 nm, from ε∞ in a finite field, with that spectrum's dispersion.", "check_against_measurements": {"summary": "Against measurements on dense films and bulk glasses of oxides and oxynitrides, this method's mean error, and its root-mean-square error in a change, were: density 1% low and 5% (45 cases); Young's modulus 18% low and 21% (29 cases); index 1% high and 3% (34 cases); dielectric constant κ 3% low and 37% (76 cases); Tauc gap 13% low and 23% (31 cases, and 1 with no value). Over amorphous materials of all sorts, they were 1% high and 2% for 50 bond lengths, and 1% high and 13% for 53 coordination numbers. No formation energy or thermal conductivity was compared.", "properties": {"density": {"bar": "met", "least_change_taken_as_resolved": "12%"}, "Young's modulus": {"bar": "missed, with an error in a change of 21% (23% among films), against a bar of 11% and 64% for predicting no change", "least_change_taken_as_resolved": "26%"}, "refractive index": {"bar": "missed, with an error in a change of 4.1% among films, against a bar of 3.5% and 19% for predicting no change", "least_change_taken_as_resolved": "7%"}, "dielectric constant κ": {"bar": "missed, with an error in a change of 37% (45% among films), against a bar of 15% and 90% for predicting no change", "least_change_taken_as_resolved": "45%"}, "Tauc gap": {"bar": "missed, with an error in a change of 23%, against a bar of 9% and 39% for predicting no change", "least_change_taken_as_resolved": "26%"}, "mean bond length": {"bar": "missed, with an error in a change of 2.7% among films, against a bar of 2% and 22% for predicting no change", "least_change_taken_as_resolved": "4%"}, "mean coordination number": {"bar": "missed, with an error in a change of 13% (15% among films), against a bar of 10% and 69% for predicting no change", "least_change_taken_as_resolved": "17%"}}}, "atoms_in_the_cell": {"Al": 21, "B": 11, "O": 62, "Si": 7}, "density_g_per_cm3": 2.434, "youngs_modulus_gpa": 78.159, "mean_coordination": 3.974, "mean_bond_length_angstrom": 1.672, "formation_energy_ev_per_atom": -2.931, "static_dielectric_constant": 5.563, "refractive_index": 1.541, "tauc_gap_ev": 6.472, "bulk_modulus_gpa": 60.556, "shear_modulus_gpa": 30.415, "electronic_dielectric_constant": 2.344, "hse06_gap_between_levels_at_gamma_ev": 5.413, "failures": [], "structure_from_the_learned_potential": {"cubic_cell_side_angstrom": 10.877, "positions_angstrom": {"Al": [[5.632, 2.894, 4.926], [8.428, 3.398, 6.208], [4.659, 3.946, 2.576], [6.135, 1.931, 7.871], [5.944, 1.113, 2.074], [8.945, 6.76, 5.925], [8.291, 9.451, 3.761], [2.121, 3.25, 0.804], [2.629, 8.127, 1.022], [1.951, 9.958, 7.261], [3.57, 5.401, 5.56], [6.001, 7.924, 5.864], [8.058, 5.062, 1.632], [1.64, 4.559, 3.221], [8.414, 6.73, 10.439], [5.367, 5.859, 0.687], [3.888, 6.872, 3.374], [2.171, 9.528, 3.834], [6.454, 5.469, 4.617], [3.753, 0.532, 5.732], [0.909, 6.889, 6.934]], "B": [[3.126, 9.73, 9.839], [7.946, 2.367, 0.321], [9.012, 0.758, 5.318], [10.089, 8.825, 7.575], [8.597, 8.978, 0.829], [9.408, 0.133, 7.706], [5.962, 10.178, 4.13], [3.993, 6.582, 9.802], [3.594, 6.614, 7.468], [8.882, 2.546, 8.793], [0.268, 1.592, 7.431]], "O": [[4.898, 5.517, 9.788], [9.539, 6.062, 0.846], [9.786, 9.907, 8.38], [9.741, 3.664, 8.878], [2.577, 4.222, 6.299], [0.536, 2.765, 6.839], [0.964, 0.494, 7.284], [8.311, 3.574, 0.871], [9.158, 7.978, 7.142], [3.313, 7.019, 8.759], [0.561, 8.624, 7.222], [4.994, 6.998, 4.697], [2.227, 10.831, 2.74], [10.811, 6.623, 5.469], [9.137, 10.849, 4.238], [5.237, 3.977, 0.748], [9.069, 2.099, 5.286], [0.068, 6.16, 2.981], [2.75, 9.797, 0.386], [4.609, 5.891, 7.007], [2.474, 9.899, 5.501], [8.772, 0.055, 6.525], [3.753, 10.748, 7.38], [4.4, 0.769, 1.359], [4.467, 9.695, 9.608], [2.615, 5.844, 4.005], [0.905, 4.539, 1.384], [4.802, 10.613, 4.571], [2.14, 9.579, 8.999], [2.949, 3.628, 2.352], [0.903, 3.554, 4.366], [6.994, 3.906, 5.383], [9.881, 1.418, 8.146], [1.18, 7.181, 0.779], [7.065, 6.199, 0.557], [8.723, 9.273, 2.024], [8.371, 1.985, 9.946], [2.679, 1.811, 5.316], [5.3, 1.848, 6.249], [6.741, 9.156, 4.735], [2.612, 6.904, 6.532], [8.624, 6.012, 8.959], [9.103, 7.824, 4.238], [8.486, 8.493, 10.545], [0.694, 8.637, 3.705], [3.168, 8.299, 2.704], [6.616, 10.622, 3.023], [1.941, 1.544, 0.669], [3.96, 7.158, 0.183], [7.382, 5.364, 3.153], [7.205, 6.634, 5.757], [7.804, 2.693, 7.744], [5.573, 2.49, 3.188], [4.733, 5.807, 2.293], [5.458, 8.72, 7.285], [5.281, 2.913, 9.053], [0.277, 5.862, 8.158], [2.982, 3.81, 10.29], [9.159, 4.996, 6.636], [6.232, 0.247, 8.264], [7.177, 1.482, 0.973], [4.801, 4.448, 4.488]], "Si": [[10.682, 7.404, 4.04], [2.847, 0.41, 1.359], [1.7, 3.033, 5.683], [0.222, 6.035, 1.343], [9.735, 5.118, 8.215], [5.062, 10.058, 8.11], [4.563, 3.829, 10.092]]}}, "structure_relaxed_by_dft": {"cubic_cell_side_angstrom": 10.854, "positions_angstrom": {"Al": [[5.616, 2.883, 4.912], [8.416, 3.385, 6.187], [4.638, 3.941, 2.571], [6.133, 1.925, 7.85], [5.932, 1.105, 2.072], [8.926, 6.733, 5.917], [8.259, 9.419, 3.735], [2.1, 3.257, 0.79], [2.625, 8.127, 1.03], [1.945, 9.932, 7.248], [3.565, 5.397, 5.539], [5.995, 7.896, 5.866], [8.041, 5.069, 1.628], [1.61, 4.572, 3.206], [8.375, 6.728, 10.405], [5.349, 5.849, 0.689], [3.881, 6.872, 3.37], [2.163, 9.522, 3.831], [6.442, 5.453, 4.612], [3.745, 0.534, 5.724], [0.92, 6.872, 6.915]], "B": [[3.123, 9.716, 9.821], [7.945, 2.37, 0.336], [9.011, 0.738, 5.3], [10.071, 8.795, 7.572], [8.558, 8.983, 0.807], [9.399, 0.121, 7.709], [5.936, 10.134, 4.121], [3.971, 6.572, 9.785], [3.595, 6.591, 7.45], [8.868, 2.531, 8.785], [0.273, 1.589, 7.422]], "O": [[4.884, 5.509, 9.77], [9.508, 6.084, 0.842], [9.771, 9.872, 8.391], [9.735, 3.65, 8.874], [2.563, 4.222, 6.274], [0.533, 2.766, 6.829], [0.963, 0.488, 7.267], [8.299, 3.599, 0.843], [9.142, 7.945, 7.136], [3.289, 6.996, 8.738], [0.568, 8.601, 7.204], [4.975, 6.979, 4.703], [2.213, 10.821, 2.735], [10.794, 6.603, 5.457], [9.128, 10.801, 4.221], [5.222, 3.968, 0.751], [9.065, 2.083, 5.281], [0.081, 6.135, 2.972], [2.742, 9.791, 0.39], [4.607, 5.855, 6.998], [2.47, 9.874, 5.498], [8.784, 0.028, 6.514], [3.756, 10.726, 7.374], [4.39, 0.781, 1.346], [4.468, 9.678, 9.601], [2.607, 5.84, 3.987], [0.89, 4.54, 1.355], [4.777, 10.575, 4.561], [2.14, 9.541, 8.979], [2.924, 3.641, 2.339], [0.877, 3.557, 4.349], [6.98, 3.89, 5.366], [9.866, 1.409, 8.147], [1.176, 7.189, 0.779], [7.04, 6.204, 0.56], [8.713, 9.241, 2.007], [8.344, 1.967, 9.931], [2.667, 1.809, 5.297], [5.29, 1.829, 6.232], [6.723, 9.117, 4.73], [2.62, 6.887, 6.5], [8.609, 5.992, 8.937], [9.079, 7.797, 4.227], [8.435, 8.489, 10.503], [0.699, 8.614, 3.685], [3.168, 8.303, 2.707], [6.594, 10.572, 3.008], [1.927, 1.55, 0.646], [3.943, 7.153, 0.189], [7.377, 5.38, 3.152], [7.189, 6.604, 5.758], [7.794, 2.688, 7.722], [5.545, 2.478, 3.181], [4.72, 5.8, 2.293], [5.45, 8.682, 7.291], [5.27, 2.896, 9.027], [0.291, 5.848, 8.145], [2.972, 3.816, 10.257], [9.152, 4.974, 6.619], [6.245, 0.243, 8.251], [7.198, 1.487, 1.021], [4.788, 4.439, 4.474]], "Si": [[10.662, 7.385, 4.03], [2.833, 0.423, 1.351], [1.685, 3.031, 5.66], [0.215, 6.035, 1.326], [9.725, 5.098, 8.202], [5.067, 10.035, 8.1], [4.556, 3.818, 10.066]]}}, "run_times": ["melt and quench on the learned potential PET-MAD-S 1.6 (with VASP's single points, to correct its pressure), 6 runs (101 atoms): 5,137 to 7,074 s each on 4 vCPUs (AMD EPYC).", "r²SCAN+rVV10 relaxation in VASP, 6 runs (101 atoms): 211 to 580 s each on 16 vCPUs (AMD EPYC, Intel Xeon).", "r²SCAN response to a field in VASP, 4 runs (101 atoms): 493 to 1,556 s each on 16 vCPUs (AMD EPYC, Intel Xeon).", "r²SCAN+rVV10 force constants in VASP, 4 runs (101 atoms): 540 to 935 s each on 16 vCPUs (AMD EPYC, Intel Xeon).", "r²SCAN+rVV10 elastic constants in VASP, 6 runs (101 atoms): 547 to 1,377 s each on 16 vCPUs (AMD EPYC, Intel Xeon).", "HSE06 levels in VASP, 4 runs (101 atoms): 93 to 163 s each on 16 vCPUs (AMD EPYC, Intel Xeon).", "r²SCAN optical spectrum in VASP, 4 runs (101 atoms): 299 to 719 s each on 16 vCPUs (AMD EPYC)."]}